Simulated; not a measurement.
{"formula": "Bi3InTe6", "space_group": "R3m", "property": "phonon spectrum", "method": {"name": "harmonic phonons by finite displacements in r²SCAN+rVV10", "program": "The DFT code for the forces and phonopy 4.13 for the interpolation, with our own scripts for the force constants and sums", "known_error": "In our tests of r²SCAN on insulators without moments, the highest optical frequency at Γ, without any longitudinal shift, was typically 1.3% from the measured one (91 crystals) and the entropy at 298 K 1.2% (62), with nine in ten within about 6 and 4%, but one soft polar mode was 30% too low."}, "notes": ["The force constants are from frozen waves at 4 distinct wavevectors, on a superlattice that is at least 8 Å across.", "The LO–TO splitting is from Born charges and ε∞ found by perturbation theory with r²SCAN.", "The optical frequencies at Γ are without the shift of the longitudinal modes.", "The sums over the modes are given whether or not the crystal survives to each temperature, and leave out anharmonicity and thermal expansion.", "An instability between the calculated wavevectors could be missed, as could a weak one to a uniform strain.", "The Debye temperature is that of a Debye spectrum with the same mean frequency, and can lie far from the usual one, which rests on the sound waves.", "The dispersion's lines are in the reciprocal axes of the conventional cell, and run from Γ up to the wave that doubles the primitive cell. A point with * is interpolated, which is least sure for the lowest branches, and can make a real mode imaginary. At ζ = 0 the longitudinal modes have their shift for that direction. On a superlattice under 10 Å across, a low mode with * can be off by half or more, as one was in our test of HfVGe.", "Wavevectors q are in the reciprocal axes of the conventional cell.", "The vibrations are calculated without spin–orbit coupling, which can shift them with such heavy atoms.", "The remaining notes are on the crystal's structure and ground state.", "Without spin–orbit coupling, the gap in r²SCAN+rVV10 of a compound of Pb, Bi or Po can be far wider than the real one, as it is in PbTe and Bi₂Te₃.", "With spin–orbit coupling a gap in r²SCAN+rVV10 is usually too narrow, so it needn't be nearer the real one than the gap without."], "caution": "Some of these results are doubtful; see the notes after them.", "structure": {"cell": {"a": 4.355, "c": 62.169}, "sites": [["Bi", "3a", 0, 0, 0], ["Bi", "3a", 0, 0, 0.1032], ["Bi", "3a", 0, 0, 0.5028], ["In", "3a", 0, 0, 0.6027], ["Te", "3a", 0, 0, 0.1972], ["Te", "3a", 0, 0, 0.3001], ["Te", "3a", 0, 0, 0.4086], ["Te", "3a", 0, 0, 0.6944], ["Te", "3a", 0, 0, 0.8028], ["Te", "3a", 0, 0, 0.9127]], "relaxed_in": "r²SCAN+rVV10", "starting_structure": "a calculated one, made by putting other elements into a structure from the Materials Project or the Crystallography Open Database and relaxing it with the learned potential PET-OMat"}, "values": {"has_imaginary_modes": false, "highest_frequency_cm-1": 155, "optical_frequencies_at_gamma_cm-1": [16, 16, 24, 27, 27, 38, 38, 55, 55, 57, 64, 74, 74, 103, 103, 106, 106, 109, 109, 111, 119, 126, 126, 139, 145, 149, 154], "highest_longitudinal_frequency_at_gamma_cm-1": 155, "frequencies_at_zone_boundary_cm-1": {"q = (0, 0, 3/2)": [7, 7, 12, 12, 15, 16, 28, 28, 38, 38, 55, 55, 59, 63, 74, 74, 103, 103, 106, 106, 109, 109, 118, 118, 126, 126, 144, 147, 149, 155], "q = (0, 1/2, 1)": [31, 34, 35, 38, 45, 51, 51, 52, 57, 57, 66, 69, 71, 79, 88, 91, 99, 99, 101, 101, 104, 108, 111, 113, 121, 126, 129, 133, 134, 148], "q = (1/2, 0, 1/2)": [32, 34, 34, 38, 45, 50, 51, 52, 56, 58, 66, 69, 71, 80, 88, 91, 98, 98, 101, 102, 104, 108, 111, 113, 122, 125, 129, 133, 134, 148]}, "dispersion_cm-1": {"(ζ, 0, 0)": {"ζ = 0": [0, 0, 0, 16, 16, 24, 27, 30, 38, 38, 55, 57, 63, 64, 74, 98, 103, 106, 106, 108, 109, 111, 116, 119, 126, 139, 139, 145, 149, 154], "ζ = 3/4*": [31, 33, 36, 38, 40, 42, 43, 46, 54, 56, 64, 65, 69, 84, 92, 96, 97, 100, 101, 102, 103, 113, 118, 120, 127, 130, 132, 134, 136, 148], "ζ = 3/2": [31, 34, 35, 38, 45, 51, 51, 52, 57, 57, 66, 69, 71, 79, 88, 91, 99, 99, 101, 101, 104, 108, 111, 113, 121, 126, 129, 133, 134, 148]}, "(ζ, ζ, 0)": {"ζ = 0": [0, 0, 0, 16, 16, 24, 27, 30, 38, 38, 55, 57, 63, 64, 74, 98, 103, 106, 106, 108, 109, 111, 116, 119, 126, 139, 139, 145, 149, 154], "ζ = 1/3*": [31, 40, 41, 43, 50, 51, 52, 53, 64, 65, 72, 79, 88, 89, 91, 91, 93, 95, 101, 102, 104, 105, 106, 107, 117, 118, 119, 127, 138, 138], "ζ = 1/2": [31, 34, 35, 38, 45, 51, 51, 52, 57, 57, 66, 69, 71, 79, 88, 91, 99, 99, 101, 101, 104, 108, 111, 113, 121, 126, 129, 133, 134, 148]}, "(0, 0, ζ)": {"ζ = 0": [0, 0, 0, 16, 16, 24, 27, 27, 38, 38, 55, 55, 57, 64, 74, 74, 103, 103, 106, 106, 109, 109, 118, 119, 126, 126, 145, 147, 149, 155], "ζ = 3/4*": [4, 4, 8, 14, 14, 22, 27, 27, 38, 38, 55, 55, 58, 63, 74, 74, 103, 103, 106, 106, 109, 109, 118, 119, 126, 126, 145, 147, 149, 155], "ζ = 3/2": [7, 7, 12, 12, 15, 16, 28, 28, 38, 38, 55, 55, 59, 63, 74, 74, 103, 103, 106, 106, 109, 109, 118, 118, 126, 126, 144, 147, 149, 155]}}, "density_of_states": {"bin_width_cm-1": 10, "percent_of_modes": [0, 1, 2, 10, 11, 10, 6, 5, 4, 12, 14, 7, 9, 7, 4, 0]}, "mean_frequency_cm-1": 85, "mean_frequency_by_element_cm-1": {"Bi": 70, "In": 90, "Te": 91}, "debye_temperature_of_the_mean_frequency_K": 163, "widest_gap_cm-1": 0, "zero_point_energy_meV_per_atom": 15.8, "vibrational_free_energy_meV_per_atom": {"50 K": 14, "100 K": 4, "200 K": -30, "298 K": -76, "600 K": -263, "1000 K": -570}, "vibrational_entropy_J_per_K_mol_atoms": {"50 K": 11.0, "100 K": 24.2, "200 K": 40.3, "298 K": 50.0, "600 K": 67.3, "1000 K": 80.0}, "isochoric_heat_capacity_J_per_K_mol_atoms": {"50 K": 15.5, "100 K": 21.7, "200 K": 24.1, "298 K": 24.5, "600 K": 24.8, "1000 K": 24.9}, "isochoric_specific_heat_at_298_K_J_per_g_K": 0.163, "mean_on_site_force_constant_N_per_m": {"Bi": 75, "In": 70, "Te": 70}, "rms_displacement_along_one_axis_at_298_K_Å": {"Bi": 0.119, "In": 0.148, "Te": 0.114}, "rms_displacement_along_one_axis_at_0_K_Å": {"Bi": 0.038, "In": 0.048, "Te": 0.042}, "rms_displacement_by_axis_at_298_K_Å": {"Bi": {"c": 0.133, "perpendicular to c": 0.111}, "In": {"c": 0.169, "perpendicular to c": 0.137}, "Te": {"c": 0.12, "perpendicular to c": 0.112}}}, "ground_state": {"method": "r²SCAN+rVV10", "program": "dft", "energy_above_hull_meV_per_atom": 11, "magnetic_order": "none"}, "notes_on_the_results": {"notes": ["The zone's boundary is listed only where a wave doubles the cell. The softest mode there has 49% of its kinetic energy on Te and 49% on Bi, and moves the atoms mostly perpendicular to c.", "The spectrum has no gap wider than 6 cm⁻¹.", "The displacements are rough, since they rest on long waves that slide layers, chains or molecules past one another."]}, "run_times": {"this_property": ["r²SCAN+rVV10 single point (10 atoms, 200 k-points): 39 s on 4 vCPUs (AMD EPYC).", "r²SCAN+rVV10 single point, 70 runs: from 20 s (10 atoms, 200 k-points) to 1.7 min (20 atoms, 100 k-points) on 16 vCPUs (AMD EPYC), summing to 66 min.", "r²SCAN DFPT permittivity and Born charges with their ground state (10 atoms, 169 k-points, 484-point k-mesh for the density and further k-points of its own for the field's response): 4.2 min on 16 vCPUs (AMD EPYC).", "phonopy, phonon spectrum and thermal properties from given force constants (10 atoms): 2 s on 4 vCPUs (AMD EPYC).", "phonopy, phonon density of states from given force constants (10 atoms): 2 s on 4 vCPUs (AMD EPYC).", "phonopy, phonon dispersion from given force constants (10 atoms): 2 s on 4 vCPUs (AMD EPYC).", "Together these used 19 vCPU-hours."]}}